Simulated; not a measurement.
{"formula": "NbTe4", "space_group": "P4/ncc", "property": "vacancy", "of": {"defect": "Te vacancy", "site": ["Te", "16g", 0.0342, 0.1529, 0.6662], "charge": 0}, "method": {"name": "r²SCAN+rVV10 supercell, relaxed in a fixed cell", "program": "dft", "known_error": "In 25 pure metals the vacancy's energy was 0.3 eV from the measured one on average and up to 1.1 eV off; no alloy or metallic compound was checked, and of magnetic compounds only two oxides, whose O vacancies were 0.3 and 0.9 eV too high."}, "notes": ["It is in a supercell of 60 atoms that repeats every 9.3 Å.", "In the compound the chemical potential of Te is at most its element's, and wherever it is lower, the vacancy costs less by as much.", "An element's sites are numbered in the order in which the structure lists them.", "The values leave out spin–orbit coupling."], "structure": {"origin_choice": 2, "cell": {"a": 9.265, "c": 20.74}, "sites": [["Nb", "4c", 0.25, 0.25, 0.069], ["Nb", "4c", 0.25, 0.25, 0.2638], ["Nb", "4c", 0.25, 0.25, 0.4155], ["Te", "16g", 0.0062, 0.1653, 0.3354], ["Te", "16g", 0.011, 0.1569, 0.9969], ["Te", "16g", 0.0342, 0.1529, 0.6662]], "relaxed_in": "r²SCAN+rVV10", "starting_structure": "a calculated one from the Open Quantum Materials Database"}, "values": {"formation_energy_with_its_atom_put_in_its_element_eV": 0.68, "the_same_with_no_atom_moved_eV": 1.46, "element_as": "trigonal Te (space group P3_121)", "change_of_net_moment_muB": 0.0}, "ground_state": {"method": "r²SCAN+rVV10", "program": "dft", "energy_above_hull_meV_per_atom": 0, "magnetic_order": "none"}, "notes_on_the_results": {"notes": ["Of the sites that DFT relaxed, the cheapest is Te3.", "Relaxing moves the nearest atoms: 3 Te by 0.09 to 0.33 Å inwards; 2 Nb by 0.10 Å outwards. The only distance that shortens by 0.4 Å or more, to under 3.6 Å, is Te–Te, from 3.38 to 2.79 Å.", "A learned potential (PET-OMat) gave DFT its first guesses, and found no other low minimum by pushing the atoms around this vacancy. From the undistorted crystal, DFT reached the same energy. Also relaxed: Te2, 0.18 eV higher (its largest move is Nb's 0.66 Å and its shortest new contact is Te–Te at 2.79 Å); Te1, 0.45 eV higher (its largest move is Nb's 0.61 Å and its shortest new contact is Nb–Nb at 3.23 Å). That comparison is only on the relaxation's coarser k-points."]}, "run_times": {"this_property": ["The learned potential PET-OMat, relaxations of a supercell with a vacancy (59 atoms, 3 defect positions): 1.7 min on 16 vCPUs (Intel Xeon).", "r²SCAN+rVV10 relaxation in a fixed cell, 7 runs (8 k-points): from 58 s (59 atoms, 7 steps) to 2.8 min (59 atoms, 6 steps) on 16 vCPUs, summing to 12 min.", "r²SCAN+rVV10 single point, 9 runs (59 atoms, 8 k-points, spin-polarised): 5 to 6 s each on one H100 GPU, summing to 46 s.", "r²SCAN+rVV10 single point, 5 runs: from 67 s (59 atoms, 8 k-points, spin-polarised) to 11 min (59 atoms, 100 k-points) on 16 vCPUs, summing to 17 min.", "r²SCAN+rVV10 single point, 4 runs (8 k-points): from 76 s (60 atoms) to 2.1 min (59 atoms) on 4 vCPUs, summing to 7.0 min.", "Together these used 8.5 vCPU-hours and 46 s of an H100.", "Its runs, timed or not, include those on the perfect crystal, but not any shared ones behind its element's energy."]}}